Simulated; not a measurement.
{"formula": "La3CuO6", "space_group": "P2/m", "property": "elastic stiffness", "method": {"name": "r²SCAN, from the stresses under strains of about 1% with the atoms relaxed, at 0 K", "program": "dft", "known_error": "In our tests of r²SCAN on semiconductors and insulators without moments, the bulk modulus was typically 6% from the measured one (167 crystals), and the shear modulus 4%, mostly too high (57)."}, "notes": ["The constants are the independent ones, in Voigt's notation, with x along a and y in the plane of a and b.", "The first three moduli are a polycrystal's, as Hill's means of Reuss's and Voigt's bounds, and they give the sound speeds and the Debye temperature. The hydrostatic bulk modulus is a single crystal's, in the limit of zero pressure. The minimum conductivity is Cahill's estimate of what vibrations alone would carry in the same solid fully disordered, at high temperature, and isn't the crystal's.", "An elastically stable crystal can still have unstable vibrations.", "The remaining notes are on the crystal's structure and ground state.", "In our tests on oxides and fluorides of Cu or Ag that is beyond divalent, the gap in r²SCAN was typically 45 to 65% narrower than HSE06's, which may itself be too wide."], "values": {"bulk_modulus_GPa": 128, "shear_modulus_GPa": 53.3, "young_modulus_GPa": 141, "poisson_ratio": 0.32, "elastically_stable": true, "elastic_constants_GPa": {"C11": 196, "C12": 91.3, "C13": 107, "C22": 284, "C23": 55.9, "C33": 191, "C44": 30.3, "C55": 75.4, "C66": 47.0, "C15": -5.8, "C25": -7.9, "C35": -26.1, "C46": 2.2}, "density_g_per_cm3": 6.44, "hydrostatic_bulk_modulus_GPa": 126, "bulk_modulus_bounds_GPa": [126, 131], "shear_modulus_bounds_GPa": [48.2, 58.4], "universal_anisotropy_index": 1.1, "bulk_over_shear_modulus": 2.41, "young_moduli_along_x_y_z_GPa": [123, 241, 127], "linear_compressibilities_along_x_y_z_per_TPa": [2.19, 2.16, 3.6], "longitudinal_sound_speed_km_per_s": 5.57, "transverse_sound_speed_km_per_s": 2.88, "mean_sound_speed_km_per_s": 3.22, "debye_temperature_K": 390, "minimum_lattice_thermal_conductivity_W_per_m_K": 1.0}, "structure": {"cell": {"a": 3.983, "b": 5.605, "c": 6.849, "beta": 103.64}, "sites": [["La", "1a", 0, 0, 0], ["La", "2n", 0.3857, 0.5, 0.7191], ["Cu", "1c", 0, 0, 0.5], ["O", "2j", 0.5, 0.2546, 0], ["O", "4o", 0.1296, 0.237, 0.3439]], "relaxed_in": "r²SCAN", "starting_structure": "a calculated one, made by putting other elements into a structure from the Materials Project or the Crystallography Open Database and relaxing it with the learned potential PET-OMat"}, "ground_state": {"method": "r²SCAN", "program": "dft", "energy_above_hull_meV_per_atom": 2, "magnetic_order": "none"}, "notes_on_the_results": {"notes": ["The remaining notes are on the crystal's structure and ground state.", "The crystal's relaxation began in space group P-1 with 10 atoms in the primitive cell, and ended within 0.03 Å of the higher symmetry of space group P2/m."]}, "run_times": {"this_property": ["r²SCAN relaxation in a fixed cell for the elastic constants, 9 runs (10 atoms, 140 k-points): from 5 s (1 step) to 29 s (6 steps) on 16 vCPUs, summing to 2.8 min."]}}